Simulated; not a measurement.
{"formula": "ScPtCu", "space_group": "Cmcm", "property": "orbital make-up of the electronic states", "method": {"name": "r²SCAN, with Löwdin's projections of the states", "program": "our DFT code", "known_error": "In our tests on 61 crystals, our DFT code and VASP agreed within 0.05 eV on a centre and 1 point on a share nine times in ten, but another choice of orbitals often changes a share by 10 to 60% of itself, and typically moves a centre by 0.1 eV, or by 0.3 for an early metal's d and 0.7 for a metal's p."}, "notes": ["Our DFT code projects the states on free atoms' orbitals, made orthogonal by Löwdin's method, and our own script averages over energy, so counts and shares are approximate.", "A shell's centre is the mean energy of the middle 80% of its filled states, over all its element's atoms, and its marks are the means around their 10% and 90% points. Its count includes its share of the bonds, so a formally empty shell has one too.", "Energies are from the Fermi level, and states are counted down to −12 eV, or −17 for Sc 3d. A shell may have gaps between its marks, so its centre is a mean and needn't be a level. Weight in a distant band can pull a mark far out, and the centre too.", "Densities of states are of both spins, and are converged to about 5%, except beside narrow peaks and in dips. Those at the Fermi level are averaged over about 0.1 eV, so beside a steep edge they take in its tail.", "The d shell of Sc is wide enough to take in part of the neighbours' states, so its weight in the filled states and at the Fermi level can be too high.", "These states are calculated without spin–orbit coupling, which would split Pt 5d."], "caution": "Some of these results are doubtful; see the notes after them.", "structure": {"cell": {"a": 3.685, "b": 12.495, "c": 4.037}, "sites": [["Sc", "4c", 0, 0.0959, 0.25], ["Pt", "4c", 0, 0.413, 0.25], ["Cu", "4c", 0, 0.7518, 0.25]], "relaxed_in": "r²SCAN", "starting_structure": "a calculated one from the Alexandria database"}, "values": {"filled_shells": {"Sc 3d": {"electrons_per_atom": 1.9, "centre_eV": -2.95, "lower_mark_eV": -5.3, "upper_mark_eV": -0.4}, "Pt 5d": {"electrons_per_atom": 9.0, "centre_eV": -3.77, "lower_mark_eV": -5.1, "upper_mark_eV": -2.0}, "Cu 3d": {"electrons_per_atom": 9.7, "centre_eV": -3.05, "lower_mark_eV": -4.3, "upper_mark_eV": -2.1}}, "states_at_the_fermi_level_per_eV_per_atom": 0.43, "mean_states_per_eV_per_atom_in_ranges_from_the_fermi_level": {"−1.5 to 0 eV": 0.41, "−0.3 to 0 eV": 0.46, "0 to 0.3 eV": 0.37, "0 to 1.5 eV": 0.58}, "shares_at_the_fermi_level_percent": {"Sc 3d": 40, "Pt 5d": 11, "Cu 3d": 6, "the rest": 43}, "states_at_the_fermi_level_per_eV_per_atom_of_its_element": {"Sc 3d": 0.51, "Pt 5d": 0.14, "Cu 3d": 0.08}}, "ground_state": {"method": "r²SCAN", "program": "our DFT code", "energy_above_hull_meV_per_atom": 66, "magnetic_order": "none"}, "notes_on_the_results": {"notes": ["Within 1.5 eV of the Fermi level the density of states, per eV and atom and averaged over about 0.1 eV, is highest (1.35) at +1.30 eV. Within 1.5 eV of the Fermi level it is lowest (0.34) at −0.50 eV.", "The rest of the states lies in shells that aren't named, such as most elements' outer s, or in no orbital, as between the atoms. At the Fermi level it is so large that the named shells are a poor description. Most metals' empty p shells aren't projected on, so their neighbours' counts and shares take in part of that weight."]}, "run_times": {"this_property": ["Our DFT code, r²SCAN single point with density of states (6 atoms, 900 k-points, 5,776-point k-mesh for the density of states): 22 s on 16 vCPUs (AMD EPYC)."]}}